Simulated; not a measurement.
{"formula": "Sr2ZnBiP", "space_group": "P2_1/m", "property": "point defect", "of": {"defect": "La on Sr's site", "site": ["Sr", "2e", 0.2259, 0.25, 0.9733]}, "method": {"name": "HSE06 supercell at one k-point, with the atoms held where r²SCAN+rVV10 left them after a search in PBEsol, and corrected for its size", "program": "VASP 6.6.1, with our DFT code for the band gap and the permittivities, and pydefect 0.10.1 for the correction"}, "notes": ["Charges from +1 to −1 were calculated, in a supercell of 50 atoms whose images lie 11.2 Å apart. There, at one mean-value k-point, away from Γ, VASP relaxed eleven defect structures with PBEsol, and then, with r²SCAN+rVV10, the best at each charge that the defect held. A relaxation stops, often at its first step in the second functional, once it is predicted to gain under 4 meV more in the first or 8 meV in the second, and that gain is counted. One that runs out of steps may have up to 50 meV left. The size correction (after Kumagai and Oba) uses a static permittivity of 13 to 20 by axis. Of two sites it is on the one that is lowest at a charge of +1, by 0.24 eV in PBEsol. Its other charges were started only there, and on another site its levels may differ.", "Only the nearest neighbours are listed, so longer bonds may be left out.", "The remaining notes are on the crystal's structure and ground state.", "Without spin–orbit coupling, the gap in r²SCAN+rVV10 of a compound of Pb, Bi or Po can be far wider than the real one, as it is in PbTe and Bi₂Te₃.", "With spin–orbit coupling a gap in r²SCAN+rVV10 is usually too narrow, so it needn't be nearer the real one than the gap without."], "caution": "Some of these results are doubtful; see the notes after them.", "structure": {"cell": {"a": 7.585, "b": 4.484, "c": 9.378, "beta": 106.74}, "sites": [["Sr", "2e", 0.1946, 0.25, 0.3932], ["Sr", "2e", 0.2259, 0.25, 0.9733], ["Zn", "2e", 0.5191, 0.25, 0.74], ["Bi", "2e", 0.6938, 0.25, 0.3014], ["P", "2e", 0.8286, 0.25, 0.8235]], "relaxed_in": "r²SCAN+rVV10", "starting_structure": "a calculated one from the Alexandria database"}, "values": {"host_band_gap_eV": 0.84, "stable_charges": [1, 0], "transition_levels": [{"charges": "+1/0", "above_valence_band_eV": null, "below_conduction_band_eV": null}]}, "ground_state": {"method": "r²SCAN+rVV10", "program": "our DFT code", "energy_above_hull_meV_per_atom": 3, "magnetic_order": "none"}, "notes_on_the_results": {"notes": ["VASP then ran HSE06 on three of the defect's structures and on the perfect cell, with the atoms held. Those are the states that were stable in r²SCAN or might become so, with any other spin that lay lowest in PBEsol but that neither of the two could hold, and the hybrid hasn't tested any other charge. The valence-band top is the perfect cell's highest level, moved by r²SCAN's step from its k-point to the true top, and the gap of 0.8 eV is HSE06's by our DFT code. These values leave out spin–orbit coupling, which narrows the ground state's gap by 0.14 eV.", "A carrier is widely spread in the hybrid. In so small a cell its exchange with itself and the size correction then make its level too deep, so that isn't settled.", "A charge of −1 isn't counted, since its last carriers are probably the band's own, which only so small a cell holds near the defect.", "As the Fermi level rises through the gap, the defect's charge seems to go from +1 to 0, then −1. (+1/0) isn't settled, and came out 0.61 eV above the valence-band top and 0.22 eV below the conduction-band bottom. (0/−1) isn't settled, and came out 0.81 eV above the valence-band top and 0.03 eV below the conduction-band bottom.", "Counting from the valence-band top, the study from r²SCAN+rVV10's energies, in the same gap, has (+1/0) at 0.65 eV.", "At a charge of +1, it has 3 P at 2.80 to 2.94 Å, 1 Zn at 3.59 Å and 3 Bi at 3.59 to 4.00 Å, where Sr had 3 P at 2.94 to 3.05 Å, 1 Zn at 3.54 Å and 3 Bi at 3.60 to 3.97 Å. At a charge of 0, with one unpaired electron, it has 3 P at 2.81 to 2.92 Å, 1 Zn at 3.52 Å and 3 Bi at 3.56 to 3.98 Å, where Sr had 3 P at 2.94 to 3.05 Å, 1 Zn at 3.54 Å and 3 Bi at 3.60 to 3.97 Å. At a charge of −1, it has 3 P at 2.83 to 2.94 Å, 1 Zn at 3.47 Å and 3 Bi at 3.58 to 3.99 Å, where Sr had 3 P at 2.94 to 3.05 Å, 1 Zn at 3.54 Å and 3 Bi at 3.60 to 3.97 Å.", "At a charge of 0 and −1 a carrier has a wide orbital, which in so small a cell gains up to 0.09 eV too much by exchange with itself, so it may be bound that much less.", "Where La has a partly filled d or f shell, its levels are less sure, since its structures and spins come from semilocal functionals, and a hybrid too can misplace such a shell. At a charge of −1 the extra electrons spread widely from each of the search's usual starting structures that settled in PBEsol, whose conduction band lies too low. So four distorted starting structures were relaxed again at a k-point where that band lies 0.33 eV higher. None gave a settled structure with those electrons localised in the gap. A DX centre isn't ruled out."], "on_the_method": {"known_error": "Twenty donors' levels were 0.13 eV from measured ones on average, but the eight deeper than 0.1 eV were 0.3 off and the worst 1.2."}}, "run_times": {"this_property": ["Our DFT code, r²SCAN single point, 2 runs (10 atoms): 10 s (36 k-points) and 22 s (120 k-points) on 4 vCPUs (AMD EPYC).", "Our DFT code, r²SCAN single point with band energies (10 atoms, 72 k-points, bands at 134 k-points): 13 s on 16 vCPUs (AMD EPYC).", "Our DFT code, r²SCAN single point with band energies, 2 runs (10 atoms, 72 k-points): 16 s (bands at 16 k-points) and 16 s (bands at 15 k-points) on 4 vCPUs (AMD EPYC).", "Our DFT code, HSE06 single point with band energies (10 atoms, 50 k-points, bands at 1 k-point): 1.7 min on 16 vCPUs (AMD EPYC).", "Our DFT code, r²SCAN single point with band energies (10 atoms, 72 k-points, bands at 4 k-points): 19 s on 4 vCPUs (Intel Xeon).", "Our DFT code, r²SCAN DFPT Γ-point phonons, permittivity and Born charges with their ground state (10 atoms, 120 k-points, further k-points of its own for the field's response): 1.9 min on 16 vCPUs (AMD EPYC).", "pydefect, finite-size charge corrections, 13 runs: 2 to 3 s each on 4 vCPUs, summing to 27 s.", "Its runs, timed or not, include those on the perfect crystal, and the semilocal search for the defect's structures."]}}